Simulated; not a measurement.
{"formula": "Cu2CoMn3(PO4)6", "space_group": "P1", "property": "effective masses", "method": {"name": "r²SCAN+U without spin–orbit coupling or phonons, as the bare bands' conductivity masses, averaged over each edge's carriers at 300 K", "program": "The DFT code and BoltzTraP2 26.3.1"}, "notes": ["A carrier's mass is the harmonic mean over directions.", "The distance to the next band is the least at one k-point, among the states within 0.1 eV of the edge.", "A density-of-states mass is that of one band with both spins which would hold as many carriers.", "The moments are held in their order, which a real crystal may have lost at 300 K. Another order, even of nearly the same energy, can halve or double a heavy mass.", "These masses can depend strongly on the U, and with the same U two codes differed by a quarter in one of our tests. Real carriers in such a crystal may hop as small polarons, which are left out.", "Coordinates of k are in the reciprocal axes of the conventional cell.", "The remaining notes are on the crystal's structure and ground state.", "r²SCAN binds monovalent Cu in oxides too weakly against divalent Cu and the metal, by about 0.1 eV for each Cu atom in our test against measurement. So it makes Cu₂O unstable against CuO and Cu, though the real one is stable.", "r²SCAN+U can choose the wrong magnetic order, or give one to a crystal that really has none.", "With a U, an order of the d orbitals can distort a crystal far more than it really does."], "caution": "Some of these results are doubtful; see the notes after them.", "values": {"electron_mass_mₑ": 4.9, "electron_masses_by_direction_mₑ": {"at 3° from b": 2.3, "at 15° from the normal to the bc plane": 8.6, "at 5° from the normal to the ab plane": 15}, "electron_density_of_states_mass_mₑ": 3.5, "effective_density_of_conduction_states_at_300_K_per_cm3": 1.7e+20, "conduction_bottom_at": "zone-boundary point k = (0.5, −0.5, 0)", "distance_to_the_next_conduction_band_of_its_spin_eV": 0.1, "distance_to_the_conduction_bottom_of_the_other_spin_eV": 0.55, "hole_mass_mₑ": 4.3, "hole_masses_by_direction_mₑ": {"at 4° from the normal to the ac plane": 3.0, "at 19° from a": 3.2, "at 21° from c": 18}, "hole_density_of_states_mass_mₑ": 3.7, "effective_density_of_valence_states_at_300_K_per_cm3": 1.8e+20, "valence_top_at": "zone-boundary point k = (0, 0.5, −0.5)", "distance_to_the_next_valence_band_of_its_spin_eV": 0.21, "distance_to_the_valence_top_of_the_other_spin_eV": 0.69}, "structure": {"cell": {"a": 8.168, "b": 8.273, "c": 8.439, "alpha": 117.64, "beta": 92.27, "gamma": 118.37}, "sites": [["Cu", "1a", 0, 0, 0], ["Cu", "1a", 0.4921, 0.9881, 0.4851], ["Co", "1a", 0.135, 0.7073, 0.8462], ["Mn", "1a", 0.3595, 0.2864, 0.6419], ["Mn", "1a", 0.636, 0.7094, 0.3473], ["Mn", "1a", 0.8555, 0.2807, 0.1349], ["P", "1a", 0.0349, 0.7791, 0.2393], ["P", "1a", 0.2475, 0.5076, 0.4556], ["P", "1a", 0.4476, 0.2166, 0.964], ["P", "1a", 0.5504, 0.7904, 0.0316], ["P", "1a", 0.7433, 0.4782, 0.5212], ["P", "1a", 0.9485, 0.1978, 0.7397], ["O", "1a", 0.0426, 0.8214, 0.0788], ["O", "1a", 0.0879, 0.3331, 0.2556], ["O", "1a", 0.1099, 0.1687, 0.6838], ["O", "1a", 0.1937, 0.6382, 0.6092], ["O", "1a", 0.2355, 0.941, 0.3995], ["O", "1a", 0.2438, 0.0373, 0.9419], ["O", "1a", 0.3048, 0.3753, 0.4914], ["O", "1a", 0.382, 0.813, 0.9921], ["O", "1a", 0.414, 0.6836, 0.4285], ["O", "1a", 0.4458, 0.1928, 0.7717], ["O", "1a", 0.4874, 0.4368, 0.1202], ["O", "1a", 0.5311, 0.5882, 0.8777], ["O", "1a", 0.5623, 0.8182, 0.2272], ["O", "1a", 0.5796, 0.2923, 0.5358], ["O", "1a", 0.6062, 0.1806, 0.0062], ["O", "1a", 0.6691, 0.5968, 0.4792], ["O", "1a", 0.7456, 0.0132, 0.5716], ["O", "1a", 0.7566, 0.9846, 0.0645], ["O", "1a", 0.8112, 0.3645, 0.3652], ["O", "1a", 0.8788, 0.8105, 0.3162], ["O", "1a", 0.9042, 0.6586, 0.7153], ["O", "1a", 0.9296, 0.1624, 0.9078], ["O", "1a", 0.9787, 0.4125, 0.7943], ["O", "1a", 0.9829, 0.5468, 0.1598]], "relaxed_in": "r²SCAN+U (U = 2.3 eV on Co and 1.7 eV on Mn)", "starting_structure": "a calculated one from the Alexandria database"}, "ground_state": {"method": "r²SCAN+U", "program": "dft", "energy_above_hull_meV_per_atom": 57, "magnetic_order": "ferrimagnetic", "kind_of_order_is_decided_in_this_method": false}, "notes_on_the_results": {"notes": ["HSE06 puts the conduction bottom at zone-boundary point k = (0, 0.5, 0), so the electrons' masses may differ from these.", "HSE06 puts the valence top at zone-boundary point k = (0, 0, 0.5), so the holes' masses may differ from these.", "The gap of these bands, 0.55 eV, is well under HSE06's, 2.15, but HSE06 can overstate the gaps of such compounds, so either may be the nearer.", "The real crystal may be a metal, without these band edges.", "The remaining notes are on the crystal's structure and ground state.", "The crystal's relaxation began in space group R3 with 36 atoms in the primitive cell, and didn't keep that symmetry.", "The crystal has moments on Cu, which has no U, and in our tests on such compounds the gap in r²SCAN+U was typically a third of HSE06's."], "on_the_method": {"known_error": "We have no test on magnets or on bands as narrow as its electrons' and holes', whose masses depend strongly on the functional and the U, and whose real carriers often hop as small polarons."}}, "run_times": {"this_property": ["r²SCAN+U single point with band energies, 5 runs (36 atoms, 5×5×5 k-mesh, spin-polarised): from 2.4 min (bands at 63 k-points) to 6.0 min (bands at 320 k-points) on 16 vCPUs (AMD EPYC), summing to 22 min.", "BoltzTraP2, band interpolation and Boltzmann transport (36 atoms, 6 bands, 487 irreducible k-points): 7 s on 4 vCPUs (AMD EPYC).", "Together these used 5.8 vCPU-hours."]}}